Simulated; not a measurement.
{"formula": "Tl4LaNp3O12", "space_group": "Im-3m", "property": "magnetic ground state among collinear orders", "method": {"name": "r²SCAN", "program": "dft", "known_error": "On compounds of Ce, Yb and the actinides in our tests, it told rightly whether a magnet has a net moment or is an antiferromagnet in 29 of 41, and gave moments to 30 of 43 that have no magnetic order."}, "notes": ["The moments are spins alone, and a site's is that within a sphere whose radius is about 0.4 of its atom's shortest bond.", "A label such as O1 counts that element's sites, in the structure's order.", "The values with spin–orbit coupling rest on a further run, with no atom moved and the spins started along c. All the others leave it out. A small change in an actinide's spin doesn't show that the coupling matters little.", "A partly filled 5f shell has several states in r²SCAN, and a calculation can end in one that is up to 0.1 eV per atom above the lowest, with another gap and another ranking of the magnetic orders.", "The moments on neptunium are the spins alone, without the orbital moment, which opposes the spin and is usually as large or larger. The real moments on neptunium, and their order, may be quite different, or they may vanish.", "r²SCAN puts the filled 5f levels of neptunium too high and the empty ones too low, so the real gap may be much wider than r²SCAN's, as it was by 1.5 to 2 eV in our tests of three dioxides.", "The ground state's band edges weren't searched for again with spin–orbit coupling, so its gap with that may be too wide. The ground state's two gaps alone don't show whether spin–orbit coupling has inverted the bands.", "With spin–orbit coupling a gap in r²SCAN is usually too narrow, unless the bands are inverted, so it needn't be nearer the real one than the gap without."], "caution": "Some of these results are doubtful; see the notes after them.", "values": {"magnetic_order": "antiferromagnetic", "kind_of_order_is_decided_in_this_method": true, "net_moment_μB_per_formula_unit": 0.0, "site_moments_μB": {"Np": [1.67, -1.67, 1.0, -1.0], "O1": [0.06, -0.06, 0.0], "O2": [0.08, -0.08, 0.05, -0.05]}, "with_spin_orbit": {"sizes_of_spin_moments_μB": {"Np": {"from": 0.97, "to": 1.3}}}, "without_it_on_the_same_k_points": {"sizes_of_spin_moments_μB": {"Np": {"from": 1.0, "to": 1.67}}}, "list_of_orders_from_another_structure_or_filling": [{"order": "spins opposed in 2/3 of the Np–Np pairs at 4.35 Å", "energy_meV_per_magnetic_atom": -27}, {"order": "parallel spins", "energy_meV_per_magnetic_atom": 0}, {"order": "the ground state's order (spins opposed in 1/3 of the Np–Np pairs at 4.35 Å)", "energy_meV_per_magnetic_atom": 1.4}, {"order": "spins opposed in all of the Np–Np pairs at 4.35 Å", "energy_meV_per_magnetic_atom": 27}]}, "structure": {"cell": {"a": 8.715}, "sites": [["Tl", "8c", 0.25, 0.25, 0.25], ["La", "2a", 0, 0, 0], ["Np", "6b", 0, 0.5, 0.5], ["O", "12d", 0.25, 0, 0.5], ["O", "12e", 0.2739, 0, 0]], "relaxed_in": "r²SCAN", "starting_structure": "a calculated one from the Alexandria database"}, "ground_state": {"method": "r²SCAN", "program": "dft", "energy_above_hull_meV_per_atom": 33}, "notes_on_the_results": {"notes": ["By their coarse meshes of k-points, the list's energies can be several meV off.", "Spins are opposed in 1/3 of the Np–Np pairs at 4.36 Å and in 2/3 at 6.16 Å. The spins form alternating (100) layers, 4.4 Å apart. The pairs that O bridges at over 140° are Np–O–Np at 4.36 Å (180°), 1/3 opposed.", "This is the lowest state found from 13 collinear starts. The list's distances and energies, per Np, are from rougher runs with fewer k-points, on the structure to which parallel spins first relaxed. With the two compared states relaxed and with the full k-points, this state lies 2.4 meV per Np below parallel spins. The order that is lowest in the list ends 4.3 meV per Np above this one. The list leaves out the state without moments, which lies at +522.", "Parallel spins gain 51 meV per Np on leaving the crystal's symmetry, under which the electrons share a degenerate level's orbitals equally. That comes from filling some of those orbitals rather than others, together with the distortion, and mostly from the filling if the atoms hardly move. The comparison of the orders allows for it.", "Spin–orbit coupling, which the search of orders leaves out, splits an f shell's levels by itself, so the real crystal may gain nothing by distorting.", "In its magnetic order, a distortion shifts atoms by up to 0.08 Å, which is averaged out in the structure that is given. Before that averaging, 2/3 of Np has 6 O (2 at 1.97, 2 at 2.10 and 2 at 2.18 Å) and 1/3 has 6 O (2 at 1.96 and 4 at 2.26 Å).", "The list is from before parallel spins gained 51 meV per Np, so its differences hold much of that gain, and aren't couplings of the spins."]}}